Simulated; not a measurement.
{"series": "Loss of acac from MCl3(acac) as a radical, in the gas", "what_changes": "the central atom, M", "about": "These values are gathered from the members' own records, and the series may have further members that aren't given here. A pair of members is compared in the methods that have both. The methods disagree on it if two put it in opposite orders, each by more than any stated margin, and it's otherwise too close to tell if one is within that margin. Signs are counted likewise. A percentage is null where the mean size is within the margin. Agreement between methods doesn't show that they're right.", "quantities": [{"quantity": "the reaction's enthalpy at 298 K, in kJ/mol", "methods_and_checks": [{"for": ["TiCl3(acac)", "ZrCl3(acac)", "HfCl3(acac)"], "about": "Single points, in Gaussian bases, on PBE0-D3(BJ) structures, with shared vibrational and spin–orbit terms. CCSD(T) is in a triple-zeta basis, with MP2's correction to quadruple zeta. A member may never have been made. The check that follows covers only the members that are marked as within it. On 30 measured transition metals' bond enthalpies (nearly all to F, Cl or methyl, and none of them to Zr or Hf), ωB97M-V is off by a mean of 18 kJ/mol (4.8%), and passes the marks that were set beforehand."}, {"for": ["SiCl3(acac)", "GeCl3(acac)", "SnCl3(acac)"], "about": "Single points, in Gaussian bases, on PBE0-D3(BJ) structures, with shared vibrational and spin–orbit terms. CCSD(T) is in a triple-zeta basis, with MP2's correction to quadruple zeta. A member may never have been made. The check that follows covers only the members that are marked as within it. On 36 measured main-group bond enthalpies (nearly all to H, halogens or alkyls, and none of them to Ga or In), ωB97M-V is off by a mean of 10 kJ/mol (3.1%), and passes the marks that were set beforehand."}], "members": [{"member": "TiCl3(acac)", "note": "ωB97M-V's reaction energy is 34 kJ/mol below CCSD(T)'s 390 (both electronic), so the main value is unsure.", "ωB97M-V": 345.4, "PBE0-D3(BJ)": 360.4, "r²SCAN-D4": 392.8, "ωB97M(2)": 376.0, "CCSD(T)": 379.2}, {"member": "ZrCl3(acac)", "ωB97M-V": 497.3, "PBE0-D3(BJ)": 489.9, "r²SCAN-D4": 493.9, "ωB97M(2)": 502.3, "CCSD(T)": 499.6}, {"member": "HfCl3(acac)", "ωB97M-V": 530.7, "PBE0-D3(BJ)": 519.2, "r²SCAN-D4": 522.0, "ωB97M(2)": 536.6, "CCSD(T)": 537.3}, {"member": "SiCl3(acac)", "ωB97M-V": 410.7, "PBE0-D3(BJ)": 387.6, "r²SCAN-D4": 382.2, "ωB97M(2)": 410.4, "CCSD(T)": 402.9}, {"member": "GeCl3(acac)", "ωB97M-V": 287.1, "PBE0-D3(BJ)": 277.8, "r²SCAN-D4": 276.3, "ωB97M(2)": 301.3, "CCSD(T)": 294.6}, {"member": "SnCl3(acac)", "ωB97M-V": 301.6, "PBE0-D3(BJ)": 288.9, "r²SCAN-D4": 291.6, "ωB97M(2)": 313.0, "CCSD(T)": 304.4}], "agreement": {"margin": 4.0, "all methods": {"on_each_member's_sign": {"agree": 6, "disagree": 0}, "on_each_pair's_order": {"agree": 14, "disagree": 1}}, "PBE0-D3(BJ) against ωB97M-V": {"on_each_member's_sign": {"agree": 6, "disagree": 0}, "on_each_pair's_order": {"agree": 15, "disagree": 0}, "mean_difference": -8.17, "mean_absolute_difference_as_percent_of_the_mean_size": 3.3, "mean_absolute_difference_in_changes_between_members_as_percent_of_their_mean_size": 11.2}, "r²SCAN-D4 against ωB97M-V": {"on_each_member's_sign": {"agree": 6, "disagree": 0}, "on_each_pair's_order": {"agree": 14, "disagree": 1}, "mean_difference": -2.33, "mean_absolute_difference_as_percent_of_the_mean_size": 4.6, "mean_absolute_difference_in_changes_between_members_as_percent_of_their_mean_size": 21.5}, "ωB97M(2) against ωB97M-V": {"on_each_member's_sign": {"agree": 6, "disagree": 0}, "on_each_pair's_order": {"agree": 15, "disagree": 0}, "mean_difference": 11.1, "mean_absolute_difference_as_percent_of_the_mean_size": 2.8, "mean_absolute_difference_in_changes_between_members_as_percent_of_their_mean_size": 10.0}, "CCSD(T) against ωB97M-V": {"on_each_member's_sign": {"agree": 6, "disagree": 0}, "on_each_pair's_order": {"agree": 15, "disagree": 0}, "mean_difference": 7.53, "mean_absolute_difference_as_percent_of_the_mean_size": 2.6, "mean_absolute_difference_in_changes_between_members_as_percent_of_their_mean_size": 12.2}}}]}